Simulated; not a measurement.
{"formula": "Fe3Ni6Al", "space_group": "P2_1/m", "property": "magnetic ground state among collinear orders", "method": {"name": "r²SCAN", "program": "dft", "known_error": "On metals of V to Ni other than oxides and halides in our tests, it told rightly whether a magnet has a net moment or is an antiferromagnet in 82 of 96, made strong magnets' net moments 14% too large on average, and gave moments to 13 of 22 that have no magnetic order. Its competing phases and elements may have used any of our builds. Put on one zero, their energies agreed within 0.13 meV per atom in nine of ten, but about one magnetic run in fifty ended in another state."}, "notes": ["The moments are spins alone, and a site's is that within a sphere whose radius is about 0.4 of its atom's shortest bond.", "A label such as Fe1 counts that element's sites, in the structure's order.", "Moments that are too large can reverse the polarisation's sign, as they do in iron.", "r²SCAN puts the magnetic metals Cr, Fe and Co too low in energy beside many of their compounds, so one that has been made can seem unstable, most of all where that element is among its competing phases.", "In our tests r²SCAN made most magnetic metals' net moments too large, a few by over half. A weak moment can be several times too large, and even a large one may not be real."], "caution": "Some of these results are doubtful; see the notes after them.", "values": {"magnetic_order": "ferromagnetic", "kind_of_order_is_decided_in_this_method": true, "net_moment_μB_per_formula_unit": 12.07, "magnetisation_T": 1.26, "site_moments_μB": {"Fe1": 2.99, "Fe2": 3.08, "Fe3": 2.99, "Ni1": 0.7, "Ni2": 0.49, "Ni3": 0.65, "Ni4": 0.64, "Ni5": 0.51, "Ni6": 0.79, "Al": -0.03}, "spin_polarisation_at_fermi_level_percent": -48, "list_of_orders": [{"order": "parallel spins", "energy_meV_per_magnetic_atom": 0}, {"order": "spins opposed in none of the Fe1–Fe3 pairs at 2.50 Å, none of the Fe1–Fe1 pairs at 2.55 Å, none of the Fe2–Fe3 pairs at 3.52 Å and half of the Fe2–Fe2 pairs at 4.31 Å", "energy_meV_per_magnetic_atom": 18.7}, {"order": "spins opposed in none of the Fe1–Fe3 pairs at 2.50 Å, none of the Fe1–Fe1 pairs at 2.55 Å, half of the Fe2–Fe3 pairs at 3.52 Å and half of the Fe2–Fe2 pairs at 4.31 Å", "energy_meV_per_magnetic_atom": 34}, {"order": "spins opposed in all of the Fe1–Fe3 pairs at 2.50 Å, none of the Fe1–Fe1 pairs at 2.55 Å, none of the Fe2–Fe3 pairs at 3.52 Å and none of the Fe2–Fe2 pairs at 4.31 Å", "energy_meV_per_magnetic_atom": 93}]}, "structure": {"cell": {"a": 7.837, "b": 3.576, "c": 7.968, "beta": 91.05}, "sites": [["Fe", "2e", 0.0555, 0.25, 0.4013], ["Fe", "2e", 0.2495, 0.25, 0.9985], ["Fe", "2e", 0.8468, 0.25, 0.7943], ["Ni", "2e", 0.1446, 0.25, 0.7028], ["Ni", "2e", 0.3578, 0.25, 0.3023], ["Ni", "2e", 0.5505, 0.25, 0.9027], ["Ni", "2e", 0.6564, 0.25, 0.1907], ["Ni", "2e", 0.7454, 0.25, 0.4934], ["Ni", "2e", 0.9516, 0.25, 0.0999], ["Al", "2e", 0.4426, 0.25, 0.6143]], "relaxed_in": "r²SCAN", "starting_structure": "a calculated one from the Alexandria database"}, "ground_state": {"method": "r²SCAN", "program": "dft", "energy_above_hull_meV_per_atom": 30}, "notes_on_the_results": {"notes": ["By their coarse meshes of k-points, the list's energies can be several meV off.", "The polarisation is averaged over about 0.1 eV, and is negative since it favours the minority spin.", "This is the lowest state found from 37 collinear starts. The list's distances and energies, per magnetic atom, are from rougher runs with fewer k-points, on the structure relaxed from parallel spins. With the two compared states relaxed and with the full k-points, the best other state lies 17.9 meV per magnetic atom higher. The list leaves out further states, from +39 up. The atoms that count as magnetic here are all of the Fe and 5/6 of the Ni."]}}